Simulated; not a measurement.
{"formula": "Ca2InNbO6", "space_group": "P2_1/c", "property": "surface energy and band edges", "of": {"face": "(1 0 -1)", "termination": "O, with O at 0.12 Å, O at 0.56 Å and Ca at 1.07 Å beneath it as cut"}, "method": {"name": "r²SCAN on a slab, with HSE06 for the band edges that are marked so", "program": "dft", "known_error": "In our tests on ten faces, ionisation energies were on average 0.4 eV off in HSE06 and 0.8 in r²SCAN, and up to 1.1 and 1.7 too low (MgO), and seven faces' affinities 0.3 and 0.4 eV off on average, and up to 0.9 and 1.2; the surface energy is untested."}, "notes": ["The band edges are the crystal's own, and leave out the face's states in the gap.", "The cut breaks 13.2 Ca–O (2.32 to 2.65 Å), 4.4 In–O (2.17 Å) and 4.4 Nb–O (1.98 Å) bonds per nm², for the two new faces together.", "The slab is bare and stoichiometric. A learned potential (PET-OMat) chose its cut and starting positions, from which r²SCAN relaxed it, with its middle held. A reconstruction may have been missed.", "The remaining notes are on the crystal's structure and ground state.", "In a wide-gap oxide of Ti, V, Nb, Ta, Mo or W, the gap in r²SCAN is typically 0 to 15% below the measured edge of absorption, by our tests."], "structure": {"cell": {"a": 5.512, "b": 5.722, "c": 9.634, "beta": 124.74}, "sites": [["Ca", "4e", 0.2327, 0.0552, 0.7473], ["In", "2a", 0, 0, 0], ["Nb", "2d", 0.5, 0, 0.5], ["O", "4e", 0.1564, 0.1897, 0.4486], ["O", "4e", 0.2547, 0.7123, 0.4403], ["O", "4e", 0.3669, 0.0407, 0.2609]], "relaxed_in": "r²SCAN", "starting_structure": "a calculated one from the Open Quantum Materials Database", "slab": {"atoms": 60, "thickness_A": 16.5, "surface_cell": {"a": 5.72, "b": 7.92, "gamma": 90.0}}}, "values": {"surface_energy_J_per_m2": 1.28, "ionisation_energy_eV": 6.71, "electron_affinity_eV": 2.67, "ionisation_energy_hse06_eV": 7.42, "electron_affinity_hse06_eV": 2.34, "gap_at_face_eV": 3.21, "filled_surface_states_above_valence_top_eV": 0.72, "empty_surface_states_below_conduction_bottom_eV": 0.11, "tensile_surface_stress_averaged_over_directions_N_per_m": 2.6, "outer_atoms_move_out_from_slab_middle_A": {"O": -0.24}}, "ground_state": {"method": "r²SCAN", "program": "dft", "energy_above_hull_meV_per_atom": 0, "magnetic_order": "none"}, "run_times": {"this_property": ["The learned potential PET-OMat, first guess at the structure, which DFT may not use (20 atoms): 8 s on 4 vCPUs (AMD EPYC).", "The learned potential PET-OMat, screening and relaxations of candidate slabs, 3 runs (at most 128 atoms): from 2.2 min (1 face) to 14 min (14 faces) on 16 vCPUs (AMD EPYC), summing to 20 min.", "r²SCAN relaxation in a fixed cell, 8 runs (9 k-points, cell with vacuum): from 20 s (40 atoms, 8 steps) to 93 s (60 atoms, 6 steps) on 16 vCPUs, summing to 5.3 min.", "r²SCAN single point, 10 runs (cell with vacuum): from 10 s (40 atoms, 9 k-points) to 70 s (60 atoms, 16 k-points) on 16 vCPUs (Intel Xeon), summing to 6.2 min.", "r²SCAN single point, 6 runs: from 20 s (20 atoms, 60 k-points) to 57 s (40 atoms, 6 k-points, cell with vacuum) on 4 vCPUs (Intel Xeon), summing to 3.8 min.", "r²SCAN single point with band energies, 4 runs (60 atoms, cell with vacuum): from 72 s (12 k-points, bands at 29 k-points) to 2.5 min (16 k-points, bands at 38 k-points) on 16 vCPUs (Intel Xeon), summing to 7.5 min.", "r²SCAN single point with band energies, 2 runs (20 atoms, bands at 1 k-point): 12 s (24 k-points) and 15 s (36 k-points) on 4 vCPUs (Intel Xeon).", "HSE06 single point with band energies (20 atoms, 24 k-points, bands at 5 k-points): 51 s on 16 vCPUs (Intel Xeon).", "HSE06 single point, 4 runs (40 atoms, cell with vacuum): from 49 s (6 k-points) to 1.9 min (9 k-points) on 16 vCPUs (Intel Xeon), summing to 5.5 min.", "Together these used 12 vCPU-hours.", "These runs were for 4 cuts of its faces together."]}}